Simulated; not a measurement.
{"formula": "Gd4GaSbS9", "space_group": "Aea2", "property": "electric field gradients and quadrupole couplings", "method": {"name": "r²SCAN", "program": "dft", "known_error": "In our tests on 74 crystals, none a known magnet or with a U, 83 quadrupole couplings lay typically 10% from the measured ones, but small ones can be far off, and in four salts with nearly degenerate d orbitals Fe's Mössbauer splittings were mostly 1.6 to 3 times too large."}, "notes": ["The gradients are for atoms at rest. Vzz is the tensor's principal value of largest size. A coupling is the size of eQVzz/h, for the isotope's tabulated quadrupole moment Q (Stone, IAEA, INDC(NDS)-0833, 2021). A site's number counts its element's sites in the structure's order.", "Spin–orbit coupling is left out, which can move the gradients at and beside Gd and Sb. In our tests it moved some heavy elements' by next to nothing, and Bi's in Bi₂Se₃ by over half.", "The gradient at Gd1, Gd2, Gd3 and Gd4 is less sure than the known error says: in our tests on three metals, Gd's was 0.4 to 1.6 times the measured one.", "The gradients are those of the magnetic state, whose order, uneven filling of the orbitals or slight distortion can give a site a gradient or an asymmetry that the structure's symmetry forbids. Where it makes a site's atoms differ, the largest is given. An NQR line leaves out the hyperfine field of that order, which would split it.", "The remaining notes are on the crystal's structure and ground state.", "The gap in r²SCAN is typically 20 to 30% too narrow, by our tests.", "r²SCAN can choose the wrong magnetic order, or give one to a crystal that really has none."], "caution": "Some of these results are doubtful; see the notes after them.", "structure": {"cell": {"a": 13.603, "b": 13.979, "c": 14.227}, "sites": [["Gd", "8b", 0.0995, 0.1719, 0], ["Gd", "8b", 0.1041, 0.1102, 0.4509], ["Gd", "8b", 0.185, 0.1661, 0.718], ["Gd", "8b", 0.1878, 0.3906, 0.4909], ["Ga", "8b", 0.0909, 0.3951, 0.227], ["Sb", "8b", 0.1141, 0.4213, 0.7633], ["S", "4a", 0, 0, 0.0069], ["S", "4a", 0, 0, 0.6359], ["S", "8b", 0.011, 0.1925, 0.8198], ["S", "8b", 0.0697, 0.2536, 0.5747], ["S", "8b", 0.0812, 0.0936, 0.2543], ["S", "8b", 0.0997, 0.4097, 0.935], ["S", "8b", 0.1882, 0.3019, 0.1324], ["S", "8b", 0.1977, 0.4865, 0.3143], ["S", "8b", 0.2451, 0.2326, 0.3861], ["S", "8b", 0.247, 0.0581, 0.0702]], "relaxed_in": "r²SCAN", "starting_structure": "a measured one from the Crystallography Open Database"}, "values": {"sites": {"Gd1": {"Vzz_1e21_V_per_m2": -12.7, "asymmetry": 0.26, "isotope": "155Gd", "quadrupole_coupling_size_MHz": 389, "highest_NQR_line_MHz": 196}, "Gd2": {"Vzz_1e21_V_per_m2": -13.1, "asymmetry": 0.06, "isotope": "155Gd", "quadrupole_coupling_size_MHz": 401, "highest_NQR_line_MHz": 201}, "Gd3": {"Vzz_1e21_V_per_m2": -14.2, "asymmetry": 0.13, "isotope": "155Gd", "quadrupole_coupling_size_MHz": 435, "highest_NQR_line_MHz": 218}, "Gd4": {"Vzz_1e21_V_per_m2": -12.3, "asymmetry": 0.54, "isotope": "155Gd", "quadrupole_coupling_size_MHz": 378, "highest_NQR_line_MHz": 198}, "Ga": {"Vzz_1e21_V_per_m2": -1.91, "asymmetry": 0.68, "isotope": "69Ga", "quadrupole_coupling_size_MHz": 7.92, "highest_NQR_line_MHz": 4.26}, "Sb": {"Vzz_1e21_V_per_m2": -25.6, "asymmetry": 0.67, "Vzz_axis": "at 41° to its shortest bond (to S)", "isotope": "121Sb", "quadrupole_coupling_size_MHz": 336, "highest_NQR_line_MHz": 93.9}, "S1": {"Vzz_1e21_V_per_m2": 3.63, "asymmetry": 0.95, "isotope": "33S", "quadrupole_coupling_size_MHz": 6.1, "highest_NQR_line_MHz": 3.48}, "S2": {"Vzz_1e21_V_per_m2": 8.19, "asymmetry": 0.96, "isotope": "33S", "quadrupole_coupling_size_MHz": 13.7, "highest_NQR_line_MHz": 7.86}, "S3": {"Vzz_1e21_V_per_m2": 8.96, "asymmetry": 0.39, "isotope": "33S", "quadrupole_coupling_size_MHz": 15.0, "highest_NQR_line_MHz": 7.7}, "S4": {"Vzz_1e21_V_per_m2": 1.77, "asymmetry": 0.88, "isotope": "33S", "quadrupole_coupling_size_MHz": 2.96, "highest_NQR_line_MHz": 1.66}, "S5": {"Vzz_1e21_V_per_m2": -11.1, "asymmetry": 0.97, "isotope": "33S", "quadrupole_coupling_size_MHz": 18.7, "highest_NQR_line_MHz": 10.7}, "S6": {"Vzz_1e21_V_per_m2": 12.3, "asymmetry": 0.12, "isotope": "33S", "quadrupole_coupling_size_MHz": 20.7, "highest_NQR_line_MHz": 10.4}, "S7": {"Vzz_1e21_V_per_m2": 8.74, "asymmetry": 0.06, "isotope": "33S", "quadrupole_coupling_size_MHz": 14.7, "highest_NQR_line_MHz": 7.34}, "S8": {"Vzz_1e21_V_per_m2": 5.85, "asymmetry": 0.78, "isotope": "33S", "quadrupole_coupling_size_MHz": 9.82, "highest_NQR_line_MHz": 5.39}, "S9": {"Vzz_1e21_V_per_m2": -1.41, "asymmetry": 0.73, "isotope": "33S", "quadrupole_coupling_size_MHz": 2.36, "highest_NQR_line_MHz": 1.28}, "S10": {"Vzz_1e21_V_per_m2": 1.19, "asymmetry": 0.94, "isotope": "33S", "quadrupole_coupling_size_MHz": 2.0, "highest_NQR_line_MHz": 1.14}}}, "ground_state": {"method": "r²SCAN", "program": "dft", "energy_above_hull_meV_per_atom": 0, "magnetic_order": "antiferromagnetic", "kind_of_order_is_decided_in_this_method": false}, "notes_on_the_results": {"notes": ["By Löwdin's projections, Sb's p orbital along the axis of Vzz holds 0.97 electrons, and the two across it 0.73 each on average. These counts move charge from anions to cations, so they compare only between sites with like neighbours, and to about 0.03 electron. In our tests such counts followed large changes of a gradient, but not always those of about 10%.", "Where the asymmetry is near 1, Vzz's sign and axis say little.", "The remaining notes are on the crystal's structure and ground state.", "The magnetic order is undecided, since the lowest states are too close to rank with confidence."]}, "run_times": {"this_property": ["r²SCAN single point with electric field gradients (60 atoms, 32 k-points, spin-polarised): 14 min on 16 vCPUs (AMD EPYC).", "r²SCAN single point (60 atoms, 32 k-points, spin-polarised): 14 min on 16 vCPUs (AMD EPYC).", "Together these used 7.5 vCPU-hours."]}}